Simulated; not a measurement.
{"formula": "YPtGa5", "space_group": "P4/mmm", "property": "Bader charges", "method": {"name": "r²SCAN, with Bader's analysis of the density", "program": "our DFT code", "known_error": "In our tests on over 100 crystals, our DFT code's and VASP's mean charges of an element differed by 0.01 e in the median, and by about 0.3 e at most, in perchlorates, where our DFT code's match a calculation with all the electrons."}, "notes": ["Sites are numbered by element in the order of the structure's list, and are given only where an element's atoms differ by 0.05 e or more.", "A Bader charge is not an oxidation state: in a salt it's usually smaller, and in an alloy it also counts how the atoms share the space.", "Our own script averages the atoms' charges, and gives any maximum of the density on a bond between two like atoms of a non-metal or metalloid to those atoms.", "Electrons between the atoms, as in an electride, count as an atom's unless the density has a maximum there.", "The values leave out spin–orbit coupling."], "structure": {"cell": {"a": 4.348, "c": 6.816}, "sites": [["Y", "1a", 0, 0, 0], ["Pt", "1b", 0, 0, 0.5], ["Ga", "1c", 0.5, 0.5, 0], ["Ga", "4i", 0, 0.5, 0.2976]], "relaxed_in": "r²SCAN", "starting_structure": "a calculated one from the Alexandria database"}, "values": {"mean_charges_e": {"Y": 1.53, "Pt": -1.43, "Ga": -0.02}, "charges_of_unlike_sites_e": {"Ga1": -0.45, "Ga2": 0.09}, "mean_basin_volumes_Å3": {"Y": 14.9, "Pt": 23.1, "Ga": 18.2}}, "ground_state": {"method": "r²SCAN", "program": "our DFT code", "energy_above_hull_meV_per_atom": 25, "magnetic_order": "none"}, "run_times": {"this_property": ["Our DFT code, r²SCAN single point with Bader charges (7 atoms, 640 k-points): 18 s on 4 vCPUs (AMD EPYC)."]}}